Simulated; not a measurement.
{"material": "amorphous Ta₀.₇Ho₀.₃O₂.₂ on Ge", "family": "amorphous insulators on silicon, germanium and other cubic channels", "design": {"channel": "Ge", "host": "Ta", "guest": "Ho", "share": 0.3, "nitrogen": 0}, "what": "one periodic stack of amorphous Ta₀.₇Ho₀.₃O₂.₂ and Ge(001), with two interfaces", "formula": "Ho12Ta28Ge88O104", "method": "A stack is periodic, with two abrupt interfaces on Ge(001), and has no native oxide, interlayer, hydrogen or fixed charge. The insulator has just enough extra anions to take the electrons of the faces' cut bonds. The insulator was melted and quenched between the faces by the learned potential PET-MAD, with every mass set to 25 u, under restraints that keep the channel whole, its back bonds free of anions, the anions apart and the film unpolarised. Then r²SCAN relaxed it for up to about eight steps at one k-point, with the channel's inner planes held, and lined up the two sides by the potentials at their atoms. The insulator's edges are medians over 6 cells of the glass alone, which PET-MAD quenched and r²SCAN relaxed. They are from PBE0 with 1/ε∞ of exact exchange, in one snapshot of PET-MAD's zero-point and 300 K vibrations. The channel's edges are HSE06's at r²SCAN's lattice, with the valence edge raised as spin–orbit coupling raises r²SCAN's. The code is our DFT code, but for the channel's lattice and spin–orbit shift and the glass's ε∞, which are VASP's.", "check_against_measurements": {"summary": "This method failed its check, against internal photoemission from one group on 12 channels and photoemission from seven groups on silicon. Between channels, a change in the insulator's conduction edge over the channel's valence edge was 0.68 eV off (root mean square), where 0.5 was allowed and predicting no change gives 0.70. A change of insulator was 0.69 eV off for electrons, against 0.64, and 0.87 for holes, against 0.92. Without silica, both were about twice as far off as predicting no change. Against internal photoemission, the conduction edges of insulators other than silica lay 0.5 eV too low on silicon, on average, and 0.5 eV too high on germanium. Barriers for holes were 0.7 eV too high on average, and Al₂O₃'s and HfO₂'s on silicon 0.9 to 2.3 eV too high. Nine of the alloy channels weren't compared, SiGe among them. The channel's gap, which the barrier for electrons subtracts, is unchecked, as are the density, the permittivity and the bonds.", "properties": {}}, "known_limit": "Where our DFT code holds a lanthanide's 4f shell in the core, it uses pslibrary's PAW files with an added f projector. That projector was set by agreement with VASP, so a repeat in VASP isn't wholly independent.", "caveats": ["The potential feels no long-range field, and it sets where the ions near the interface end up, and so the interface's dipole. Melting eight pairs again in r²SCAN moved their mean barriers by up to 0.7 eV, and the standard errors leave that out.", "A stack has a gap if r²SCAN gives it over 0.3 eV at its one k-point. The others are averaged in, and the mean is unsound if they are the majority.", "The learned potential treated Ho as Y. DFT has Ho with its 4f shell in the core, so the edges leave out any 4f levels.", "By our own rule, a cell is partly crystallised if its cations' strongest Bragg peak is over half a perfect crystal's. Glassy ones have 0.15 to 0.4 of it, and some lie between.", "The hybrid's gaps of these glasses can miss those of real films by about 2 eV either way. Silica's is 9.9 eV against a measured 8.9 (Afanas'ev and Stesmans, 2000)."], "this_stack": {"electron_barrier_ev": 1.332, "hole_barrier_ev": 3.818, "r2scan_gap_at_one_k_point_ev": 0.662}, "mean_of_all_stacks": {"electron_barrier_ev": 1.82, "hole_barrier_ev": 3.329, "percent_with_a_gap": 100.0}, "partly_crystallised": false, "strongest_bragg_peak_of_the_cations": 0.208, "mean_atom_of_the_channel_faces": {"bonds_to_insulator_anions": 2.188, "bonds_to_insulator_cations": 0.0, "bonds_along_the_face": 0.0, "share_with_under_four_bonds": 0.0}, "largest_force_left_ev_angstrom": 0.134, "quench_ps": 14.4, "structure_from_learned_potential": {"lattice_angstrom": [[11.361, 0.0, 0.0], [0.0, 11.361, 0.0], [0.0, 0.0, 33.104]], "sites_fractional": [["Ge", 0.0322, 0.9965, 0.4457], ["Ge", 0.1929, 0.2319, 0.4431], ["Ge", 0.0107, 0.5266, 0.4236], ["Ge", 0.2352, 0.7236, 0.4301], ["Ge", 0.5099, 0.0375, 0.4331], ["Ge", 0.7424, 0.2227, 0.4347], ["Ge", 0.5347, 0.5203, 0.4316], ["Ge", 0.7357, 0.7332, 0.4301], ["Ge", 0.1223, 0.3708, 0.3876], ["Ge", 0.3632, 0.1435, 0.3906], ["Ge", 0.127, 0.8753, 0.3889], ["Ge", 0.383, 0.6201, 0.3886], ["Ge", 0.6351, 0.3686, 0.3896], ["Ge", 0.8906, 0.1147, 0.3925], ["Ge", 0.622, 0.8861, 0.3914], ["Ge", 0.872, 0.6354, 0.3825], ["Ge", 0.9958, 0.2471, 0.3448], ["Ge", 0.2544, 0.0035, 0.346], ["Ge", 0.0032, 0.7572, 0.343], ["Ge", 0.2536, 0.497, 0.3453], ["Ge", 0.4989, 0.2526, 0.3455], ["Ge", 0.7554, 0.0011, 0.3465], ["Ge", 0.5021, 0.755, 0.346], ["Ge", 0.7501, 0.4975, 0.344], ["Ge", 0.125, 0.125, 0.3003], ["Ge", 0.375, 0.375, 0.3003], ["Ge", 0.125, 0.625, 0.3003], ["Ge", 0.375, 0.875, 0.3003], ["Ge", 0.625, 0.125, 0.3003], ["Ge", 0.875, 0.375, 0.3003], ["Ge", 0.625, 0.625, 0.3003], ["Ge", 0.875, 0.875, 0.3003], ["Ge", 0.0, 0.0, 0.2574], ["Ge", 0.25, 0.25, 0.2574], ["Ge", 0.0, 0.5, 0.2574], ["Ge", 0.25, 0.75, 0.2574], ["Ge", 0.5, 0.0, 0.2574], ["Ge", 0.75, 0.25, 0.2574], ["Ge", 0.5, 0.5, 0.2574], ["Ge", 0.75, 0.75, 0.2574], ["Ge", 0.125, 0.375, 0.2145], ["Ge", 0.375, 0.125, 0.2145], ["Ge", 0.125, 0.875, 0.2145], ["Ge", 0.375, 0.625, 0.2145], ["Ge", 0.625, 0.375, 0.2145], ["Ge", 0.875, 0.125, 0.2145], ["Ge", 0.625, 0.875, 0.2145], ["Ge", 0.875, 0.625, 0.2145], ["Ge", 0.0, 0.25, 0.1716], ["Ge", 0.25, 0.0, 0.1716], ["Ge", 0.0, 0.75, 0.1716], ["Ge", 0.25, 0.5, 0.1716], ["Ge", 0.5, 0.25, 0.1716], ["Ge", 0.75, 0.0, 0.1716], ["Ge", 0.5, 0.75, 0.1716], ["Ge", 0.75, 0.5, 0.1716], ["Ge", 0.125, 0.125, 0.1287], ["Ge", 0.375, 0.375, 0.1287], ["Ge", 0.125, 0.625, 0.1287], ["Ge", 0.375, 0.875, 0.1287], ["Ge", 0.625, 0.125, 0.1287], ["Ge", 0.875, 0.375, 0.1287], ["Ge", 0.625, 0.625, 0.1287], ["Ge", 0.875, 0.875, 0.1287], ["Ge", 0.9936, 0.0071, 0.0861], ["Ge", 0.2441, 0.2572, 0.0837], ["Ge", 0.0044, 0.4982, 0.0856], ["Ge", 0.2539, 0.7453, 0.0872], ["Ge", 0.4964, 0.004, 0.0839], ["Ge", 0.7478, 0.2533, 0.0875], ["Ge", 0.493, 0.5085, 0.0838], ["Ge", 0.7435, 0.7593, 0.0845], ["Ge", 0.1331, 0.3898, 0.0372], ["Ge", 0.3691, 0.1303, 0.0412], ["Ge", 0.1268, 0.8723, 0.0503], ["Ge", 0.3669, 0.6309, 0.037], ["Ge", 0.6269, 0.3864, 0.0457], ["Ge", 0.8518, 0.1191, 0.0432], ["Ge", 0.6208, 0.8848, 0.0377], ["Ge", 0.8759, 0.6321, 0.0482], ["Ge", 0.9708, 0.2681, 0.0063], ["Ge", 0.2488, 0.9814, 0.0043], ["Ge", 0.0087, 0.7478, 0.0059], ["Ge", 0.2204, 0.5637, 0.9823], ["Ge", 0.5162, 0.2517, 0.0048], ["Ge", 0.6853, 0.0307, 0.9847], ["Ge", 0.4676, 0.7832, 0.9941], ["Ge", 0.7739, 0.4956, 0.0049], ["O", 0.2925, 0.7053, 0.8402], ["Ho", 0.0194, 0.9403, 0.7571], ["Ta", 0.7094, 0.5579, 0.7209], ["O", 0.2388, 0.4394, 0.9485], ["Ho", 0.1489, 0.641, 0.5195], ["Ta", 0.5119, 0.9259, 0.9042], ["Ta", 0.5998, 0.0092, 0.6886], ["O", 0.291, 0.5083, 0.537], ["O", 0.257, 0.093, 0.7802], ["O", 0.004, 0.9378, 0.6007], ["O", 0.4707, 0.0503, 0.8675], ["O", 0.3547, 0.886, 0.9817], ["O", 0.8234, 0.7682, 0.474], ["O", 0.0098, 0.0427, 0.6987], ["O", 0.7492, 0.976, 0.6643], ["O", 0.9265, 0.4931, 0.467], ["Ho", 0.2716, 0.94, 0.5025], ["O", 0.6363, 0.6269, 0.4502], ["Ta", 0.926, 0.7106, 0.8383], ["O", 0.8918, 0.1288, 0.6372], ["O", 0.6735, 0.4726, 0.8548], ["Ta", 0.2016, 0.8572, 0.8484], ["Ta", 0.8521, 0.1036, 0.6958], ["Ta", 0.6084, 0.3615, 0.6421], ["O", 0.4729, 0.7432, 0.5914], ["O", 0.3357, 0.5206, 0.8714], ["Ho", 0.1567, 0.4331, 0.5914], ["Ta", 0.9493, 0.3602, 0.5018], ["Ta", 0.3826, 0.4093, 0.9206], ["O", 0.3695, 0.2905, 0.8845], ["O", 0.0301, 0.7788, 0.7214], ["O", 0.4756, 0.483, 0.8014], ["O", 0.6542, 0.2071, 0.8792], ["O", 0.5699, 0.6209, 0.6956], ["O", 0.5829, 0.6953, 0.7684], ["O", 0.2902, 0.1579, 0.6275], ["Ta", 0.7723, 0.3202, 0.862], ["O", 0.9562, 0.7405, 0.6399], ["O", 0.6352, 0.4031, 0.6968], ["O", 0.9861, 0.0694, 0.804], ["O", 0.0583, 0.4738, 0.8764], ["O", 0.4701, 0.197, 0.8027], ["Ta", 0.0242, 0.1193, 0.8528], ["O", 0.8905, 0.3792, 0.8242], ["O", 0.9939, 0.1816, 0.9618], ["O", 0.4743, 0.4686, 0.4783], ["O", 0.0647, 0.2744, 0.4769], ["O", 0.5061, 0.76, 0.9395], ["O", 0.3557, 0.6441, 0.758], ["Ta", 0.3386, 0.0378, 0.7376], ["O", 0.999, 0.7613, 0.5463], ["O", 0.4986, 0.2474, 0.6267], ["O", 0.0712, 0.6224, 0.9755], ["Ta", 0.5472, 0.6731, 0.6339], ["Ho", 0.1026, 0.0603, 0.6403], ["O", 0.1905, 0.0252, 0.8601], ["O", 0.896, 0.4024, 0.9873], ["O", 0.1676, 0.0799, 0.4603], ["O", 0.0681, 0.553, 0.6934], ["O", 0.81, 0.2883, 0.4769], ["Ta", 0.9059, 0.8655, 0.5095], ["Ho", 0.3686, 0.8926, 0.6094], ["O", 0.0229, 0.4051, 0.7595], ["Ta", 0.599, 0.13, 0.8313], ["O", 0.8088, 0.0241, 0.9538], ["Ta", 0.9543, 0.6718, 0.6916], ["O", 0.2699, 0.2869, 0.5576], ["O", 0.757, 0.5795, 0.9601], ["O", 0.2136, 0.4577, 0.8014], ["O", 0.6926, 0.2439, 0.8031], ["Ho", 0.7268, 0.8493, 0.7746], ["O", 0.4903, 0.5438, 0.9231], ["O", 0.2953, 0.4007, 0.6389], ["O", 0.4286, 0.7557, 0.6692], ["O", 0.2271, 0.8356, 0.56], ["O", 0.9034, 0.0108, 0.4791], ["O", 0.6506, 0.181, 0.9914], ["O", 0.4592, 0.3259, 0.9622], ["O", 0.1416, 0.6316, 0.5931], ["O", 0.8879, 0.1933, 0.8685], ["O", 0.2792, 0.7545, 0.4804], ["O", 0.6911, 0.74, 0.6321], ["O", 0.9076, 0.8367, 0.8016], ["O", 0.196, 0.8769, 0.6373], ["O", 0.4973, 0.0852, 0.7322], ["O", 0.5652, 0.5073, 0.6204], ["Ta", 0.2924, 0.2743, 0.6729], ["O", 0.0641, 0.7853, 0.8656], ["Ta", 0.0031, 0.3944, 0.7057], ["O", 0.8007, 0.7017, 0.7241], ["O", 0.7523, 0.6859, 0.8222], ["O", 0.3596, 0.8734, 0.7395], ["Ta", 0.3833, 0.6714, 0.8969], ["O", 0.9849, 0.4035, 0.6357], ["O", 0.0761, 0.2211, 0.6015], ["O", 0.4874, 0.2991, 0.5462], ["O", 0.6437, 0.8543, 0.8872], ["O", 0.5263, 0.6633, 0.8556], ["O", 0.6238, 0.1327, 0.4529], ["O", 0.052, 0.4638, 0.534], ["Ho", 0.3099, 0.1706, 0.8394], ["O", 0.3575, 0.8484, 0.8882], ["Ta", 0.3319, 0.561, 0.8094], ["O", 0.5596, 0.0021, 0.9511], ["O", 0.4963, 0.9956, 0.6476], ["Ta", 0.3769, 0.3855, 0.5141], ["O", 0.3757, 0.0441, 0.5612], ["O", 0.4058, 0.2972, 0.7119], ["O", 0.6507, 0.9888, 0.8107], ["O", 0.8, 0.9055, 0.5493], ["Ta", 0.4614, 0.7414, 0.7274], ["O", 0.1705, 0.8708, 0.796], ["O", 0.5898, 0.8699, 0.7211], ["Ho", 0.6713, 0.657, 0.9077], ["O", 0.8223, 0.9984, 0.7402], ["O", 0.1182, 0.2585, 0.8402], ["O", 0.8894, 0.3012, 0.5536], ["O", 0.0761, 0.8853, 0.4864], ["O", 0.6755, 0.1638, 0.6986], ["O", 0.0007, 0.5939, 0.8108], ["O", 0.7493, 0.3215, 0.6221], ["Ta", 0.1019, 0.7943, 0.5971], ["Ta", 0.9216, 0.2743, 0.6082], ["Ta", 0.9785, 0.0139, 0.9507], ["Ta", 0.3881, 0.197, 0.5809], ["O", 0.9575, 0.8523, 0.9708], ["O", 0.2524, 0.0888, 0.6946], ["O", 0.8209, 0.3896, 0.9082], ["O", 0.1455, 0.0061, 0.9657], ["O", 0.4323, 0.9793, 0.4734], ["O", 0.8659, 0.6595, 0.8902], ["O", 0.6933, 0.4828, 0.7698], ["O", 0.14, 0.3007, 0.6937], ["O", 0.8521, 0.506, 0.6965], ["O", 0.3029, 0.2904, 0.4759], ["O", 0.9914, 0.0016, 0.8958], ["O", 0.1229, 0.6164, 0.4492], ["Ho", 0.8242, 0.8775, 0.6124], ["Ta", 0.619, 0.5789, 0.8161], ["Ho", 0.5741, 0.2765, 0.7484], ["O", 0.2782, 0.6613, 0.9396], ["Ta", 0.0475, 0.423, 0.8237], ["Ho", 0.9459, 0.5165, 0.928], ["O", 0.8921, 0.2629, 0.7072]]}, "structure_after_r2scan": {"lattice_angstrom": [[11.361, 0.0, 0.0], [0.0, 11.361, 0.0], [0.0, 0.0, 33.104]], "sites_fractional": [["Ge", 0.0332, 0.9928, 0.4407], ["Ge", 0.2056, 0.2239, 0.4362], ["Ge", 0.0116, 0.521, 0.4209], ["Ge", 0.2367, 0.7165, 0.4277], ["Ge", 0.5124, 0.0296, 0.4297], ["Ge", 0.7431, 0.2158, 0.4312], ["Ge", 0.5353, 0.5143, 0.4287], ["Ge", 0.7377, 0.7255, 0.4266], ["Ge", 0.1216, 0.3666, 0.386], ["Ge", 0.3679, 0.1362, 0.3885], ["Ge", 0.128, 0.8684, 0.388], ["Ge", 0.3841, 0.6156, 0.3871], ["Ge", 0.6365, 0.364, 0.3885], ["Ge", 0.8936, 0.112, 0.3909], ["Ge", 0.6257, 0.8814, 0.3902], ["Ge", 0.8736, 0.6294, 0.3804], ["Ge", 0.9941, 0.2458, 0.3432], ["Ge", 0.253, 0.0006, 0.3448], ["Ge", 0.0028, 0.755, 0.3416], ["Ge", 0.2518, 0.4952, 0.3441], ["Ge", 0.4985, 0.252, 0.3441], ["Ge", 0.7564, 0.9999, 0.3454], ["Ge", 0.5026, 0.7532, 0.3449], ["Ge", 0.7484, 0.4946, 0.3425], ["Ge", 0.125, 0.125, 0.3003], ["Ge", 0.375, 0.375, 0.3003], ["Ge", 0.125, 0.625, 0.3003], ["Ge", 0.375, 0.875, 0.3003], ["Ge", 0.625, 0.125, 0.3003], ["Ge", 0.875, 0.375, 0.3003], ["Ge", 0.625, 0.625, 0.3003], ["Ge", 0.875, 0.875, 0.3003], ["Ge", 0.0, 0.0, 0.2574], ["Ge", 0.25, 0.25, 0.2574], ["Ge", 0.0, 0.5, 0.2574], ["Ge", 0.25, 0.75, 0.2574], ["Ge", 0.5, 0.0, 0.2574], ["Ge", 0.75, 0.25, 0.2574], ["Ge", 0.5, 0.5, 0.2574], ["Ge", 0.75, 0.75, 0.2574], ["Ge", 0.125, 0.375, 0.2145], ["Ge", 0.375, 0.125, 0.2145], ["Ge", 0.125, 0.875, 0.2145], ["Ge", 0.375, 0.625, 0.2145], ["Ge", 0.625, 0.375, 0.2145], ["Ge", 0.875, 0.125, 0.2145], ["Ge", 0.625, 0.875, 0.2145], ["Ge", 0.875, 0.625, 0.2145], ["Ge", 0.0, 0.25, 0.1716], ["Ge", 0.25, 0.0, 0.1716], ["Ge", 0.0, 0.75, 0.1716], ["Ge", 0.25, 0.5, 0.1716], ["Ge", 0.5, 0.25, 0.1716], ["Ge", 0.75, 0.0, 0.1716], ["Ge", 0.5, 0.75, 0.1716], ["Ge", 0.75, 0.5, 0.1716], ["Ge", 0.125, 0.125, 0.1287], ["Ge", 0.375, 0.375, 0.1287], ["Ge", 0.125, 0.625, 0.1287], ["Ge", 0.375, 0.875, 0.1287], ["Ge", 0.625, 0.125, 0.1287], ["Ge", 0.875, 0.375, 0.1287], ["Ge", 0.625, 0.625, 0.1287], ["Ge", 0.875, 0.875, 0.1287], ["Ge", 0.9943, 0.0045, 0.0855], ["Ge", 0.2497, 0.2517, 0.0838], ["Ge", 0.0002, 0.4996, 0.086], ["Ge", 0.2564, 0.7425, 0.0866], ["Ge", 0.4967, 0.0015, 0.0832], ["Ge", 0.748, 0.2519, 0.0869], ["Ge", 0.494, 0.5069, 0.0831], ["Ge", 0.7437, 0.7575, 0.0841], ["Ge", 0.1132, 0.3665, 0.0406], ["Ge", 0.3709, 0.1261, 0.0386], ["Ge", 0.1268, 0.8667, 0.0491], ["Ge", 0.3621, 0.6226, 0.0339], ["Ge", 0.6261, 0.3825, 0.0439], ["Ge", 0.8439, 0.1083, 0.0431], ["Ge", 0.6167, 0.8783, 0.0358], ["Ge", 0.8739, 0.6304, 0.0456], ["Ge", 0.9557, 0.2553, 0.0046], ["Ge", 0.2494, 0.9751, 0.003], ["Ge", 0.0159, 0.7368, 0.0037], ["Ge", 0.2013, 0.5136, 0.9944], ["Ge", 0.5201, 0.2462, 0.0015], ["Ge", 0.6878, 0.0222, 0.9843], ["Ge", 0.4612, 0.7779, 0.9914], ["Ge", 0.7736, 0.4909, 0.0025], ["O", 0.291, 0.6951, 0.839], ["Ho", 0.0325, 0.9257, 0.7536], ["Ta", 0.7005, 0.545, 0.7163], ["O", 0.2417, 0.4312, 0.9496], ["Ho", 0.1536, 0.6242, 0.5163], ["Ta", 0.5184, 0.9152, 0.9007], ["Ta", 0.6138, 0.9878, 0.6805], ["O", 0.2953, 0.4961, 0.5344], ["O", 0.2516, 0.0851, 0.7782], ["O", 0.0026, 0.9188, 0.5981], ["O", 0.481, 0.0388, 0.8619], ["O", 0.3539, 0.8842, 0.9775], ["O", 0.8285, 0.7535, 0.4704], ["O", 0.0193, 0.0267, 0.695], ["O", 0.7682, 0.9533, 0.6589], ["O", 0.9297, 0.4877, 0.4649], ["Ho", 0.2709, 0.9314, 0.4986], ["O", 0.6354, 0.6227, 0.4465], ["Ta", 0.9268, 0.6952, 0.8337], ["O", 0.9022, 0.1178, 0.6336], ["O", 0.6795, 0.4557, 0.8489], ["Ta", 0.2031, 0.8448, 0.846], ["Ta", 0.8615, 0.0868, 0.6916], ["Ta", 0.6109, 0.3474, 0.6334], ["O", 0.4532, 0.7253, 0.5892], ["O", 0.3391, 0.509, 0.868], ["Ho", 0.1608, 0.4178, 0.5879], ["Ta", 0.9549, 0.3491, 0.497], ["Ta", 0.3789, 0.4013, 0.9183], ["O", 0.3594, 0.2809, 0.8824], ["O", 0.0265, 0.7666, 0.7166], ["O", 0.4746, 0.4694, 0.7971], ["O", 0.66, 0.1938, 0.8666], ["O", 0.5619, 0.6032, 0.6895], ["O", 0.5967, 0.6705, 0.7594], ["O", 0.2898, 0.1327, 0.6243], ["Ta", 0.7813, 0.31, 0.8595], ["O", 0.954, 0.7173, 0.635], ["O", 0.6327, 0.3881, 0.6881], ["O", 0.9879, 0.0493, 0.8016], ["O", 0.055, 0.4569, 0.8744], ["O", 0.4666, 0.1555, 0.7908], ["Ta", 0.0311, 0.1052, 0.8492], ["O", 0.8927, 0.3665, 0.8193], ["O", 0.9859, 0.1707, 0.9605], ["O", 0.4799, 0.4605, 0.4761], ["O", 0.0675, 0.2684, 0.4701], ["O", 0.5027, 0.7514, 0.9367], ["O", 0.3622, 0.6481, 0.7582], ["Ta", 0.3596, 0.0584, 0.7384], ["O", 0.006, 0.7479, 0.5412], ["O", 0.4988, 0.2299, 0.6238], ["O", 0.0723, 0.6014, 0.977], ["Ta", 0.5368, 0.6569, 0.63], ["Ho", 0.1006, 0.0429, 0.6358], ["O", 0.195, 0.0155, 0.8572], ["O", 0.892, 0.3936, 0.9846], ["O", 0.1705, 0.0743, 0.4544], ["O", 0.0693, 0.5362, 0.6901], ["O", 0.8122, 0.2817, 0.4733], ["Ta", 0.9098, 0.8552, 0.5045], ["Ho", 0.3672, 0.8848, 0.6057], ["O", 0.0287, 0.3878, 0.7562], ["Ta", 0.6056, 0.104, 0.8205], ["O", 0.812, 0.0034, 0.9536], ["Ta", 0.9539, 0.6546, 0.6876], ["O", 0.272, 0.2742, 0.5549], ["O", 0.7591, 0.5684, 0.9558], ["O", 0.2147, 0.452, 0.7984], ["O", 0.6954, 0.2061, 0.7881], ["Ho", 0.7384, 0.8268, 0.767], ["O", 0.4897, 0.5357, 0.9197], ["O", 0.2999, 0.3724, 0.6366], ["O", 0.4223, 0.7473, 0.6673], ["O", 0.2285, 0.8274, 0.5565], ["O", 0.8981, 0.9949, 0.4716], ["O", 0.65, 0.1737, 0.985], ["O", 0.4636, 0.3175, 0.9579], ["O", 0.1463, 0.617, 0.5891], ["O", 0.8971, 0.1847, 0.8652], ["O", 0.2779, 0.7465, 0.4784], ["O", 0.679, 0.7256, 0.625], ["O", 0.9155, 0.818, 0.795], ["O", 0.1967, 0.8641, 0.633], ["O", 0.5302, 0.0638, 0.7247], ["O", 0.5607, 0.4935, 0.6134], ["Ta", 0.2883, 0.2447, 0.6703], ["O", 0.0614, 0.7758, 0.8612], ["Ta", 0.0024, 0.38, 0.703], ["O", 0.7994, 0.6862, 0.7172], ["O", 0.7597, 0.6657, 0.8136], ["O", 0.3854, 0.887, 0.7389], ["Ta", 0.3786, 0.6655, 0.8954], ["O", 0.9881, 0.393, 0.6299], ["O", 0.0834, 0.2082, 0.5978], ["O", 0.4899, 0.2835, 0.5438], ["O", 0.6456, 0.8347, 0.8839], ["O", 0.5312, 0.648, 0.8477], ["O", 0.6227, 0.1289, 0.4496], ["O", 0.0594, 0.4503, 0.5309], ["Ho", 0.3188, 0.1529, 0.8372], ["O", 0.364, 0.8439, 0.8832], ["Ta", 0.3357, 0.5521, 0.8079], ["O", 0.568, 0.9896, 0.9473], ["O", 0.5139, 0.9737, 0.6383], ["Ta", 0.3829, 0.3753, 0.5112], ["O", 0.3754, 0.0316, 0.5566], ["O", 0.3951, 0.2438, 0.7146], ["O", 0.6579, 0.9585, 0.8056], ["O", 0.8064, 0.8936, 0.5452], ["Ta", 0.4623, 0.7424, 0.7239], ["O", 0.1783, 0.858, 0.7931], ["O", 0.6038, 0.8477, 0.7133], ["Ho", 0.6656, 0.6414, 0.9043], ["O", 0.828, 0.9819, 0.7352], ["O", 0.1223, 0.2456, 0.8355], ["O", 0.9014, 0.2797, 0.5483], ["O", 0.0782, 0.8884, 0.4844], ["O", 0.6893, 0.148, 0.686], ["O", 0.0061, 0.5789, 0.8077], ["O", 0.7523, 0.3102, 0.613], ["Ta", 0.1055, 0.7795, 0.5924], ["Ta", 0.9279, 0.2614, 0.6034], ["Ta", 0.9811, 0.0021, 0.9486], ["Ta", 0.3885, 0.1827, 0.5776], ["O", 0.9729, 0.836, 0.9655], ["O", 0.2622, 0.0678, 0.6938], ["O", 0.8224, 0.3775, 0.9061], ["O", 0.1466, 0.0062, 0.9647], ["O", 0.4291, 0.9713, 0.4688], ["O", 0.8613, 0.6432, 0.8851], ["O", 0.6853, 0.4572, 0.7627], ["O", 0.1357, 0.2786, 0.6883], ["O", 0.8521, 0.4896, 0.6946], ["O", 0.3045, 0.2875, 0.4727], ["O", 0.9961, 0.994, 0.8937], ["O", 0.1248, 0.6096, 0.4464], ["Ho", 0.8246, 0.849, 0.6072], ["Ta", 0.6211, 0.5617, 0.8104], ["Ho", 0.5914, 0.2499, 0.7365], ["O", 0.2652, 0.6615, 0.9307], ["Ta", 0.0525, 0.4088, 0.8215], ["Ho", 0.9439, 0.5107, 0.9261], ["O", 0.8949, 0.2464, 0.705]]}, "definitions": "The barrier for holes is the channel's valence edge less the insulator's, and that for electrons is the insulator's conduction edge less the channel's. By our own rule, the glass's valence edge passes over one filled level for every 20 anions, which in oxides usually puts it 0.2 to 0.7 eV under the highest, and with nitrogen can put it further. Its conduction edge passes over up to as many empty levels that are spread over fewer than ten atoms.", "run_times": ["r²SCAN and HSE06 on the channel's crystal in our DFT code (8 atoms): 44 s on 16 vCPUs (Intel Xeon).", "melt, quench and vibrations of the glass with PET-MAD, 6 runs (96 atoms): 1,197 to 1,975 s each on 4 vCPUs (AMD EPYC).", "r²SCAN relaxation of the glass in our DFT code, 6 runs (96 atoms): 202 to 640 s each on 16 vCPUs (AMD EPYC, Intel Xeon).", "levels of the glass in our DFT code, once with HSE06 and twice with dielectric-dependent PBE0, 6 runs (96 atoms): 179 to 404 s each on 16 vCPUs (AMD EPYC, Intel Xeon).", "melt and quench of the insulator on the channel with PET-MAD, 10 runs (232 atoms): 652 to 1,073 s each on 16 vCPUs (AMD EPYC, Intel Xeon).", "r²SCAN relaxation of the stack in our DFT code, 10 runs (232 atoms): 427 to 1,250 s each on 16 vCPUs (AMD EPYC, Intel Xeon)."]}